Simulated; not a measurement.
{"title": "The residual resistivity of amorphous Ir65Ta35", "composition, at.%": {"Ir": 65.0, "Ta": 35.0}, "series": ["The residual resistivity of amorphous Ir–Ta"], "method": "The Kubo–Greenwood formula, summed by our own script on the levels and velocities of plane-wave PAW DFT in VASP 6.6.1, in r²SCAN, PBEsol and LDA, all on structures that PBEsol relaxed at 400 eV on 2×2×2 k-points. Each method has one self-consistent run on each cell, on 8 other inequivalent k-points, at 400 eV, with a Gaussian smearing of 0.1 eV and the PBE PAW datasets Ta and Ir. The runs have no spin, and no moments were tried. A periodic cell conducts perfectly by itself, so each one's conductivity, as a mean over directions, was summed with an added scattering rate η of 0.1 to 0.5 eV (a Lorentzian's half width), and fitted to 1/(ρ + aη) + cη. The result is the cells' mean ρ, and the extrapolation is our own. The atoms are at rest, so it leaves out phonons, as well as grain boundaries, surfaces, spin–orbit coupling and localisation beyond the cell.", "structures found by": "Three glasses of 140 atoms in a cube were quenched on the learned potential PET-MAD-XS, which has no spin, with every mass set to 40 u. Each random packing was held at 4200 K for 4 ps, cooled to 1260 K at a fixed volume, in 20 ps, and then further at zero pressure. The learned potential PET-MAD relaxed its atoms, and PBEsol then relaxed those and its volume. That is a far faster quench than any real one, and a deposited film may be less dense, differently ordered, partly crystalline or of several phases.", "our tests": "We haven't tested the size of the glass's cell, or the speed of its quench.", "lab check": "This method missed its lab check on glasses. r²SCAN (or PBEsol, for one with moments) was off by a factor of 1.5 on average, where our limit for passing is 1.35, against the measured resistivities of 14 amorphous alloys of transition metals with Si, Al or N. It was too low for 12 of them, and sevenfold too low for the richest in Si. It also put two of Ti with Si in the wrong order, among three pairs that differ only in composition. All were of two elements, only one had N, and none had Cu, Ru, Rh, Ir, B, C, O or two transition metals.", "results": {"r²SCAN": {"the residual resistivity, in µΩ·cm": 197, "the same from each cell alone, µΩ·cm": [197, 190, 205], "the same from η of 0.2 to 0.6 eV, µΩ·cm": 195, "states at the Fermi level, per eV and atom": 0.57}, "PBEsol": {"the residual resistivity, in µΩ·cm": 187, "the same from each cell alone, µΩ·cm": [186, 181, 193], "the same from η of 0.2 to 0.6 eV, µΩ·cm": 184, "states at the Fermi level, per eV and atom": 0.62}, "LDA": {"the residual resistivity, in µΩ·cm": 182, "the same from each cell alone, µΩ·cm": [182, 177, 187], "the same from η of 0.2 to 0.6 eV, µΩ·cm": 180, "states at the Fermi level, per eV and atom": 0.63}}, "the methods' range, as % of their mean": 8, "each element's rough share of the states at the Fermi level within the atoms' spheres, in r²SCAN, %": {"Ir": 68, "Ta": 32}, "the relaxed cells, in PBEsol": {"density, g/cm³": 19.8, "shortest and typical distance from an atom of the first element to the nearest of the second, Å": {"Ta–Ta": [2.71, 3.06], "Ta–Ir": [2.44, 2.57], "Ir–Ir": [2.44, 2.63]}}, "the first cell": {"vectors, Å": [[13.03, 0.0, 0.0], [0.0, 13.03, 0.0], [0.0, 0.0, 13.03]], "atoms, Å": [["Ta", 6.24, 9.86, 7.71], ["Ta", 0.36, 5.54, 6.96], ["Ta", 0.89, 0.34, 11.88], ["Ta", 1.67, 3.62, 0.83], ["Ta", 2.96, 11.07, 3.15], ["Ta", 6.21, 1.65, 7.95], ["Ta", 4.89, 2.13, 2.23], ["Ta", 7.23, 11.42, 1.24], ["Ta", 10.89, 6.03, 1.75], ["Ta", 4.17, 0.61, 11.29], ["Ta", 6.32, 8.35, 5.21], ["Ta", 9.47, 1.59, 7.92], ["Ta", 2.71, 12.27, 6.38], ["Ta", 8.09, 12.06, 7.86], ["Ta", 2.2, 5.79, 3.28], ["Ta", 7.59, 3.64, 9.53], ["Ta", 10.07, 12.77, 5.61], ["Ta", 1.38, 7.68, 12.45], ["Ta", 9.48, 5.23, 4.4], ["Ta", 12.34, 8.98, 1.18], ["Ta", 2.18, 4.16, 9.36], ["Ta", 1.43, 1.31, 8.81], ["Ta", 0.93, 1.46, 3.03], ["Ta", 2.71, 4.28, 5.74], ["Ta", 8.39, 6.21, 7.43], ["Ta", 9.35, 9.32, 7.14], ["Ta", 4.62, 9.34, 0.8], ["Ta", 8.15, 6.13, 0.1], ["Ta", 5.93, 12.6, 3.96], ["Ta", 5.41, 6.77, 2.91], ["Ta", 11.53, 11.54, 12.94], ["Ta", 9.39, 12.57, 10.63], ["Ta", 2.3, 9.45, 9.89], ["Ta", 11.46, 12.81, 2.65], ["Ta", 11.58, 3.33, 2.87], ["Ta", 6.91, 10.12, 10.8], ["Ta", 7.37, 3.04, 4.03], ["Ta", 6.97, 1.93, 12.58], ["Ta", 12.27, 8.34, 5.52], ["Ta", 6.24, 7.04, 10.94], ["Ta", 8.26, 9.21, 3.08], ["Ta", 2.94, 11.53, 12.97], ["Ta", 10.96, 4.69, 10.93], ["Ta", 5.44, 4.54, 7.01], ["Ta", 4.67, 1.86, 5.42], ["Ta", 12.56, 11.3, 9.87], ["Ta", 3.35, 8.62, 6.86], ["Ta", 10.47, 7.55, 9.73], ["Ta", 3.57, 5.28, 12.01], ["Ir", 7.77, 3.54, 6.89], ["Ir", 11.85, 2.37, 7.08], ["Ir", 6.02, 12.02, 9.37], ["Ir", 0.84, 12.35, 4.43], ["Ir", 2.36, 2.62, 11.46], ["Ir", 9.81, 8.11, 0.76], ["Ir", 4.71, 5.49, 9.56], ["Ir", 0.07, 0.11, 7.0], ["Ir", 3.44, 8.51, 3.5], ["Ir", 7.02, 5.72, 5.16], ["Ir", 3.37, 0.49, 3.65], ["Ir", 4.49, 10.46, 5.37], ["Ir", 3.56, 2.79, 7.66], ["Ir", 12.76, 1.66, 0.9], ["Ir", 7.63, 0.96, 5.69], ["Ir", 8.97, 7.67, 5.16], ["Ir", 7.36, 10.77, 5.44], ["Ir", 5.55, 12.52, 6.64], ["Ir", 11.09, 9.29, 11.8], ["Ir", 4.01, 4.7, 1.63], ["Ir", 6.27, 4.53, 11.6], ["Ir", 8.64, 5.8, 10.38], ["Ir", 5.1, 4.13, 4.14], ["Ir", 3.09, 6.04, 7.58], ["Ir", 2.22, 12.04, 10.21], ["Ir", 7.13, 8.8, 0.79], ["Ir", 7.24, 1.18, 2.06], ["Ir", 9.45, 12.93, 0.87], ["Ir", 6.39, 12.43, 12.07], ["Ir", 10.09, 4.35, 8.39], ["Ir", 12.76, 2.58, 11.28], ["Ir", 4.55, 2.85, 12.81], ["Ir", 3.92, 10.87, 8.27], ["Ir", 12.36, 10.47, 3.39], ["Ir", 9.78, 2.66, 5.45], ["Ir", 11.82, 6.77, 12.29], ["Ir", 0.7, 12.01, 1.48], ["Ir", 9.08, 4.16, 2.1], ["Ir", 10.65, 11.93, 7.96], ["Ir", 0.71, 10.42, 12.13], ["Ir", 11.99, 1.22, 4.7], ["Ir", 12.65, 6.12, 9.34], ["Ir", 10.14, 10.56, 1.92], ["Ir", 2.62, 1.02, 0.83], ["Ir", 5.81, 7.11, 7.41], ["Ir", 4.84, 12.43, 1.5], ["Ir", 0.32, 3.57, 4.89], ["Ir", 2.68, 3.21, 3.38], ["Ir", 0.92, 5.08, 11.67], ["Ir", 0.93, 8.02, 7.94], ["Ir", 12.23, 10.88, 6.0], ["Ir", 7.43, 1.07, 10.11], ["Ir", 6.56, 4.05, 1.26], ["Ir", 10.96, 6.91, 7.27], ["Ir", 2.0, 1.65, 5.66], ["Ir", 12.1, 4.17, 0.32], ["Ir", 0.54, 6.07, 1.29], ["Ir", 0.74, 8.06, 3.21], ["Ir", 1.7, 7.13, 5.48], ["Ir", 13.01, 8.45, 10.35], ["Ir", 1.21, 10.73, 7.86], ["Ir", 3.92, 7.98, 11.78], ["Ir", 3.15, 7.14, 1.2], ["Ir", 4.42, 10.57, 11.15], ["Ir", 5.78, 10.04, 3.08], ["Ir", 9.61, 10.17, 9.72], ["Ir", 11.76, 9.47, 8.15], ["Ir", 8.55, 8.26, 11.53], ["Ir", 4.95, 2.77, 9.99], ["Ir", 4.68, 8.41, 9.33], ["Ir", 7.77, 8.19, 8.99], ["Ir", 10.94, 8.13, 3.32], ["Ir", 12.79, 3.59, 8.98], ["Ir", 8.83, 3.81, 12.36], ["Ir", 8.0, 6.69, 2.7], ["Ir", 1.65, 9.89, 5.17], ["Ir", 10.21, 2.29, 0.76], ["Ir", 3.87, 0.44, 8.61], ["Ir", 11.25, 4.69, 5.99], ["Ir", 1.99, 9.53, 1.37], ["Ir", 5.56, 6.48, 0.34], ["Ir", 12.42, 5.88, 3.91], ["Ir", 8.5, 12.23, 3.46], ["Ir", 9.88, 2.37, 10.34], ["Ir", 2.21, 6.77, 9.99], ["Ir", 11.84, 0.84, 9.35], ["Ir", 4.31, 6.49, 5.24], ["Ir", 9.57, 1.62, 3.19], ["Ir", 9.98, 10.34, 4.73], ["Ir", 8.93, 10.71, 12.4], ["Ir", 11.15, 0.72, 11.95]]}, "run_times": ["melting and quenching, on the learned potential PET-MAD-XS, 3 runs (140 atoms): 547 to 673 s each on 4 vCPUs (Intel Xeon).", "relaxations with the learned potential PET-MAD, and not DFT, 3 runs (140 atoms): 20 to 26 s each on 4 vCPUs (AMD EPYC).", "PBEsol relaxation, in VASP, 5 runs (140 atoms): 245 to 3,185 s each on 32 vCPUs (AMD EPYC, Intel Xeon).", "r²SCAN single point with optical matrix elements, in VASP, 3 runs (140 atoms): 1,491 to 1,807 s each on 32 vCPUs (AMD EPYC).", "PBEsol single point with optical matrix elements, in VASP, 3 runs (140 atoms): 1,088 to 1,562 s each on 32 vCPUs (AMD EPYC, Intel Xeon).", "LDA single point with optical matrix elements, in VASP, 3 runs (140 atoms): 1,260 to 1,541 s each on 32 vCPUs (AMD EPYC)."]}